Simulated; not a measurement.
{"formula": "La6InSb", "space_group": "P4/mmm", "property": "relaxed structure and formation energy", "method": {"name": "r²SCAN", "program": "dft", "known_error": "On alloys and other crystals with few anions or none in our tests, it missed measured formation enthalpies by 0.05 eV per atom and volumes by 1.5% on average. Its competing phases and elements may have used any of our builds. Put on one zero, their energies agreed within 0.13 meV per atom in nine of ten, but about one magnetic run in fifty ended in another state."}, "notes": ["A learned potential took the relaxation's first steps, and DFT finished it. No distortion of lower symmetry was looked for, except any that an order of spins or orbitals brings, so the crystal may be unstable against one.", "The values with spin–orbit coupling rest on a further run, with no atom moved and the spins started along c. All the others leave it out.", "The hull is built from a list of measured and predicted phases of these elements, in the same method. Most of those were relaxed by a learned potential and then loosely by DFT, which in a few left the potential's cell as it was.", "The states at the Fermi level are averaged over about 0.1 eV.", "A label such as La1 counts that element's sites, in the structure's order.", "Our list of phases has no other structure of this formula, so none was compared.", "r²SCAN can give a metal moments that are too large, or that the real one lacks, and can choose the wrong order."], "structure": {"cell": {"a": 5.05, "c": 10.073}, "sites": [["La", "1a", 0, 0, 0], ["La", "1b", 0, 0, 0.5], ["La", "4i", 0, 0.5, 0.2531], ["In", "1c", 0.5, 0.5, 0], ["Sb", "1d", 0.5, 0.5, 0.5]], "relaxed_in": "r²SCAN", "before_relaxation": {"source": "a calculated one from the Alexandria database", "space_group": "P4/mmm", "cell": {"a": 5.038, "c": 10.049}, "sites": [["La", "1a", 0, 0, 0], ["La", "1b", 0, 0, 0.5], ["La", "4i", 0, 0.5, 0.2543], ["In", "1c", 0.5, 0.5, 0], ["Sb", "1d", 0.5, 0.5, 0.5]]}}, "values": {"formation_energy_eV_per_atom": -0.551, "energy_above_hull_meV_per_atom": 51, "cohesive_energy_eV_per_atom": 4.12, "band_gap_eV": 0.0, "states_at_fermi_level_per_eV_per_atom": 1.19, "unenhanced_sommerfeld_coefficient_mJ_per_K2_per_mol_of_atoms": 2.8, "density_g_per_cm3": 6.92, "volume_Å3_per_atom": 32.11, "magnetic_order": "ferromagnetic", "kind_of_order_is_decided_in_this_method": true, "net_moment_μB_per_formula_unit": 1.07, "formation_energy_with_spin_orbit_eV_per_atom": -0.55, "band_gap_with_spin_orbit_eV": 0.0, "dimensions_of_bonding": 3, "is_polar": false, "nearest_neighbours_Å": {"La–La": 3.54, "La–Sb": 3.54, "La–In": 3.57}, "neighbours": {"La1": "4 In at 3.57 Å and 8 La at 3.59 Å [cuboctahedron]", "La2": "8 La at 3.54 Å and 4 Sb at 3.57 Å [cuboctahedron]", "La3": "8 La (2 at 3.54, 4 at 3.57 and 2 at 3.59 Å), 2 Sb at 3.54 Å and 2 In at 3.59 Å [cuboctahedron]", "In": "12 La (4 at 3.57 and 8 at 3.59 Å) [cuboctahedron]", "Sb": "12 La (8 at 3.54 and 4 at 3.57 Å) [cuboctahedron]"}, "lowest_mixture_of_other_formulas": [{"formula": "La3In", "space_group": "P6_3/mmc", "share_of_atoms": 0.5, "formation_energy_eV_per_atom": -0.392, "structure_is_by_analogy": true}, {"formula": "La2Sb", "space_group": "I4/mmm", "share_of_atoms": 0.375, "formation_energy_eV_per_atom": -1.083, "structure_is_from": "the Materials Project"}, {"formula": "La", "share_of_atoms": 0.125}], "energy_above_that_mixture_meV_per_atom": 51}, "notes_on_the_results": {"notes": ["The formation energy is relative to double hcp La, tetragonal In and rhombohedral Sb.", "The La₃In in the mixture lies 6 meV per atom below a measured form, which is in space group Pm-3m (COD 1538828).", "Its states at the Fermi level have no value with spin–orbit coupling, since the ground state and the further runs with it and without it don't all have the same net moment, which may or may not be the coupling's doing."]}, "run_times": {"relaxation_and_ground_state": ["The learned potential PET-MAD, first guess at the structure, which DFT may not use (8 atoms): 12 s on 4 vCPUs (AMD EPYC).", "r²SCAN single point, 14 runs: from 12 s (8 atoms, 128 k-points, light settings) to 79 s (8 atoms, 128 k-points, spin-polarised, light settings) on 4 vCPUs (AMD EPYC), summing to 9.8 min.", "r²SCAN single point, 5 runs (16 atoms, spin-polarised): from 13 s (64 k-points, light settings) to 24 s (196 k-points) on 16 vCPUs (AMD EPYC), summing to 93 s.", "r²SCAN relaxation (8 atoms, 144 k-points, spin-polarised, 5 steps): 18 s on 16 vCPUs (AMD EPYC).", "r²SCAN single point with band energies (8 atoms, 392 k-points, bands at 108 k-points, spin-polarised): 28 s on 16 vCPUs (AMD EPYC).", "r²SCAN single point with density of states (8 atoms, 64 k-points, 512-point k-mesh for the density of states, spin-polarised): 15 s on 16 vCPUs (AMD EPYC).", "r²SCAN+SOC single point with density of states (8 atoms, 64 k-points, 512-point k-mesh for the density of states): 45 s on 16 vCPUs (AMD EPYC).", "Together these used 93 vCPU-minutes."]}}